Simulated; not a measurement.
{"formula": "Ba4Sr5Ca3", "space_group": "P-1", "property": "magnetic moments under pressure", "method": {"name": "r²SCAN, from cells of slightly less and more volume with the shape and atoms relaxed, at 0 K", "program": "dft", "known_error": "In our tests of r²SCAN on three strongly magnetic metals, the net moment's fall with pressure was within 12% of the measured one in two of them, but three times too small in YFe₂, and in 29 crystals whose d ln m/d ln V was 1 or more, another meta-GGA found no magnetic order in half, and typically differed by a factor of two in the rest."}, "caution": "Some of these results are doubtful; see the notes after them.", "values": {"log_moment_slope_with_log_volume": -0.06, "hydrostatic_bulk_modulus_GPa": 11.4}, "structure": {"cell": {"a": 7.456, "b": 8.641, "c": 10.736, "alpha": 78.73, "beta": 83.62, "gamma": 89.7}, "sites": [["Ba", "2i", 0.1068, 0.6708, 0.3294], ["Ba", "2i", 0.3867, 0.5916, 0.6653], ["Sr", "1a", 0, 0, 0], ["Sr", "2i", -0.1156, 0.8399, 0.6667], ["Sr", "2i", 0.4953, 0.248, -0.0007], ["Ca", "1c", 0, 0.5, 0], ["Ca", "2i", 0.6106, 0.9199, 0.3357]], "relaxed_in": "r²SCAN", "starting_structure": "a calculated one from the Alexandria database"}, "ground_state": {"method": "r²SCAN", "program": "dft", "energy_above_hull_meV_per_atom": 0, "magnetic_order": "ferromagnetic"}, "notes_on_the_results": {"notes": ["With 2% less and more volume (steps of 0.02 in ln V), and the shape and atoms relaxed, in the same magnetic order, the pressure changes by +0.24 and −0.22 GPa, which is a bulk modulus of 11.4 GPa. Each 1% of volume changes a by 0.31%, b by 0.32% and c by 0.38%, and the angles too.", "The integral of the spin density's size, which is 0.62 μB per atom, changes by +0.10% when squeezed and by −0.14% when stretched, so d ln m/d ln V is −0.06. The net moment changes by +0.013 and −0.014 μB per formula unit.", "Its elastic constants didn't settle whether the structure is mechanically stable, and these results are for it with its symmetry kept.", "The remaining notes are on the crystal's structure and ground state.", "The crystal's relaxation moved far from the starting structure.", "DFT often gives a metal weak moments that the real one lacks, so this one's may not be real.", "In its magnetic order, a distortion shifts atoms by up to 0.03 Å, which is averaged out in the structure that is given."]}, "run_times": {"this_property": ["r²SCAN relaxation in a fixed cell, 11 runs (12 atoms, 144 k-points, spin-polarised): from 4.0 min (1 step) to 9.5 min (3 steps) on 16 vCPUs, summing to 71 min."]}}